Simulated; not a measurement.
{"formula": "Sr7Nb6O21", "space_group": "R-3", "property": "optical response and colour of a metal", "method": {"name": "r²SCAN", "program": "dft", "known_error": "In our tests on 21 metals, its reflectance near 633 nm missed the measured one by 4 percentage points in the median, but by 19 to 28 in copper, TiN and AuAl₂, and in an earlier test by 38 in VN."}, "notes": ["The spectrum is that of independent particles, without local fields or spin–orbit coupling. The free electrons' damping isn't calculated, but taken as 0.1 eV. The transitions between bands are smeared by 0.1 eV, and their lifetimes, which would smooth peaks and dips, are left out.", "A reflectance is a flat surface's at normal incidence, and the colour is that of its mirror reflection in daylight. They and ε are means over polarisations. The film is free-standing and has that mean ε, and the sunlight is AM1.5G. The sphere is far smaller than the wavelength, and a value for a range is a mean over photon energy.", "Correlation, which makes the electrons of a narrow d band heavier, is left out, so the real plasma energies are probably lower.", "The lowest plasmon is taken as the first energy at which ε₁ rises through zero with an ε₂ under 2, or under 5 if that zero is sharp. The strongest peak of energy loss can lie far higher."], "values": {"unscreened_plasma_energy_of_free_electrons_eV": 1.84, "least_unscreened_plasma_energy_over_polarisations_eV": 0.04, "polarisation_of_plasmon_and_onset": "across c", "lowest_plasmon_eV": 1.35, "interband_onset_eV": null, "width_of_clear_window_above_plasmon_eV": 3.02, "reflectance_percent": {"450 nm": 12, "550 nm": 9, "633 nm": 6, "650 nm": 6}, "permittivity_at_633_nm": {"ε1": 2.8, "ε2": 0.11}, "interband_ε2": {"0.5 eV": 1.3, "0.75 eV": 26, "1 eV": 2.1, "1.25 eV": 0.2, "1.5 eV": 0.11, "2 eV": 0.07, "3 eV": 0.0, "5 eV": 3.9}, "colour_CIELAB": {"L*": 35, "a*": -3, "b*": -9, "C*": 10}, "sunlight_absorbed_by_an_opaque_piece_percent": 71, "daylight_through_a_10_nm_film_percent": 97, "width_of_hyperbolic_range_eV": 0.29, "absorption_of_a_small_sphere_in_water_um2_per_um3": {"400 to 700 nm": 0.38, "700 to 1350 nm": 19}, "mean_interband_ε2_from_800_to_2500_nm": 6.5}, "structure": {"cell": {"a": 5.679, "c": 48.532}, "sites": [["Sr", "3a", 0, 0, 0], ["Sr", "6c", 0, 0, 0.1525], ["Sr", "6c", 0, 0, 0.2327], ["Sr", "6c", 0, 0, 0.3837], ["Nb", "6c", 0, 0, 0.0728], ["Nb", "6c", 0, 0, 0.3095], ["Nb", "6c", 0, 0, 0.457], ["O", "9e", 0.5, 0, 0], ["O", "18f", 0.0048, 0.4623, 0.2398], ["O", "18f", 0.001, 0.4387, 0.1404], ["O", "18f", 0.0054, 0.5244, 0.6196]], "relaxed_in": "r²SCAN", "starting_structure": "a measured one from the Crystallography Open Database"}, "ground_state": {"method": "r²SCAN", "program": "dft", "energy_above_hull_meV_per_atom": 0, "magnetic_order": "none"}, "notes_on_the_results": {"notes": ["The free electrons' plasma energy is 1.84 eV (2.3 across c and 0.0 along c). The plasmon is given for light polarised across c, where the crystal conducts best. That polarisation's ε₁ first rises through zero at 0.67 eV, but with an ε₂ of 8.3 that is too damped to count as a plasmon. The lowest zero that is sharp, or has little loss, is the plasmon at 1.35 eV. By axis, the lowest plasmons are: 1.35 eV (a zero at 0.67 eV is too damped) across c and 1.48 eV along c.", "Up to 8 eV, the mean ε₂ of the transitions between bands has local peaks of 30 at 0.8 eV and 7.8 at 5.8 eV. For light polarised across c, the ε₂ of the transitions between bands is already over 1 at 0.3 eV, the lowest energy that is looked at, so no onset is given. But it falls under 1 higher up. Counting only energies below 5 eV, it stays there longest from 1.02 eV, and that stretch ends at 4.37 eV. It stays under 1 from the plasmon up to 4.37 eV, which is a clear window of 3.02 eV.", "Between 0.5 and 5 eV, a small sphere of it in water absorbs with its most prominent peak at 1.24 eV, where its cross-section for each volume is 172 μm² per μm³ and ε is −3.5 + 0.24i for the polarisation that absorbs most. The sphere's plasmon needs ε₁ near −3.5 and a small ε₂.", "From 0.3 eV, the lowest energy that is looked at, to 0.59 eV the crystal is hyperbolic: ε₁ is negative for one polarisation and positive for another, and in both larger in size than ε₂. The loss matters least at 0.44 eV, where ε is −22 + 7.7i across c and 21 + 0.31i along c. Its upper end is set by the negative ε₁, where ε is −4.4 + 5.1i across c.", "The remaining notes are on the crystal's structure and ground state.", "The ground state's Fermi level lies about 0.4 eV above a gap of about 3.0 eV, with 2 electrons between them for every 34 atoms."]}, "run_times": {"this_property": ["r²SCAN single point with independent-particle optics (34 atoms, 169 k-points, 206 empty bands): 68 min on 16 vCPUs (AMD EPYC)."]}}